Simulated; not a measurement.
{"formula": "La4V5Si4O22", "space_group": "P-1", "property": "phonon spectrum", "method": {"name": "harmonic phonons by finite displacements in r²SCAN+U", "program": "Our DFT code for the forces and phonopy 4.13 for the interpolation, with our own scripts for the force constants and sums", "known_error": "In our tests of r²SCAN, 11 of 136 crystals with a measured structure had an imaginary mode, and in 7 crystals whose lowest mode was at 20i to 73i cm⁻¹, VASP's lay within 9 cm⁻¹ of it."}, "notes": ["The force constants are from frozen waves at 8 distinct wavevectors, on a superlattice that is at least 11 Å across.", "The LO–TO splitting is from Born charges and ε∞ found by perturbation theory in our DFT code with PBEsol+U, on the crystal as relaxed in PBEsol+U, with a U of 2.4 eV on V, so the longitudinal modes and the highest frequency are less sure than the rest.", "The optical frequencies at Γ are without the shift of the longitudinal modes.", "The zone's boundary is listed only where a wave doubles the cell.", "The dispersion's lines are in the reciprocal axes of the conventional cell, and run from Γ up to the wave that doubles the primitive cell. A point with * is interpolated, which is least sure for the lowest branches, and can make a real mode imaginary. At ζ = 0 the longitudinal modes have their shift for that direction. Only the lowest and the highest modes are listed, and … stands for the rest.", "A negative frequency is an imaginary one.", "Wavevectors q are in the reciprocal axes of the conventional cell.", "The remaining notes are on the crystal's structure and ground state.", "In our tests on oxides, the gap in r²SCAN with a U missed measured ones by 0.5 eV on average, and was about as often too wide as too narrow.", "r²SCAN+U can choose the wrong magnetic order, or give one to a crystal that really has none.", "With a U, an order of the d orbitals can distort a crystal far more than it really does."], "caution": "Some of these results are doubtful; see the notes after them.", "values": {"has_imaginary_modes": null, "highest_frequency_cm-1": 1169, "optical_frequencies_at_gamma_cm-1": [53, 72, 88, 88, 92, 95, 107, 113, 118, 122, 130, 132, 145, 149, 154, 158, 169, 171, 179, 179, 183, 186, 187, 192, 196, 220, 223, 228, 230, 231, 243, 249, 252, 261, 271, 284, 291, 293, 297, 298, 307, 312, 315, 324, 325, 330, 338, 340, 350, 352, 353, 357, 367, 370, 378, 388, 391, 396, 399, 400, 405, 412, 428, 448, 459, 468, 471, 476, 482, 487, 496, 501, 510, 512, 517, 517, 530, 534, 536, 542, 547, 548, 581, 583, 604, 608, 665, 672, 846, 860, 875, 882, 911, 934, 935, 948, 992, 1007, 1042, 1052, 1134, 1141], "highest_longitudinal_frequency_at_gamma_cm-1": 1167, "frequencies_at_zone_boundary_cm-1": {"q = (0, 1/2, 0)": [-10, 52, 79, 86, 93, 94, 96, 104, 114, 116, 125, 133, 137, 142, 142, 148, 155, 157, 158, 167, 170, 174, 179, 190, 200, 203, 205, 211, 216, 217, 222, 229, 230, 240, 242, 245, 258, 259, 266, 278, 289, 295, 298, 298, 312, 314, 319, 321, 327, 337, 343, 355, 358, 364, 365, 377, 383, 386, 388, 395, 397, 406, 414, 415, 424, 426, 448, 456, 460, 471, 475, 482, 490, 495, 498, 508, 512, 514, 519, 527, 527, 536, 544, 548, 572, 579, 581, 605, 612, 669, 678, 862, 869, 878, 880, 920, 933, 934, 949, 996, 1004, 1017, 1075, 1134, 1158], "q = (0, 1/2, 1/2)": [17, 50, 83, 83, 83, 94, 97, 103, 112, 118, 119, 125, 141, 143, 145, 146, 155, 156, 163, 164, 170, 184, 190, 191, 199, 204, 205, 209, 213, 216, 218, 225, 228, 235, 243, 248, 248, 270, 273, 281, 286, 293, 299, 303, 307, 311, 318, 325, 330, 339, 341, 353, 357, 365, 371, 377, 380, 381, 387, 389, 398, 409, 411, 414, 426, 440, 447, 452, 458, 471, 475, 487, 492, 494, 496, 508, 512, 514, 516, 521, 530, 531, 539, 554, 567, 576, 599, 605, 612, 668, 676, 859, 872, 877, 883, 923, 926, 941, 945, 995, 1004, 1017, 1075, 1134, 1158], "q = (0, 0, 1/2)": [34, 52, 56, 61, 77, 86, 86, 98, 99, 102, 108, 117, 119, 128, 132, 137, 151, 154, 156, 167, 168, 170, 171, 190, 190, 193, 198, 211, 217, 218, 226, 233, 233, 247, 249, 262, 263, 266, 290, 292, 295, 300, 304, 307, 307, 316, 321, 327, 329, 340, 342, 350, 351, 362, 363, 367, 368, 380, 386, 391, 391, 402, 406, 408, 417, 433, 450, 460, 470, 471, 478, 481, 484, 493, 506, 514, 516, 519, 526, 530, 532, 539, 548, 552, 577, 581, 583, 604, 644, 664, 674, 847, 860, 875, 882, 924, 932, 944, 946, 998, 1007, 1052, 1063, 1135, 1169], "q = (1/2, 1/2, 0)": [75, 80, 84, 87, 92, 95, 104, 110, 120, 121, 128, 133, 137, 143, 154, 154, 156, 160, 170, 175, 179, 190, 197, 199, 218, 224, 228, 231, 232, 236, 239, 244, 246, 251, 252, 259, 265, 271, 278, 284, 286, 295, 300, 306, 313, 318, 321, 324, 335, 340, 340, 348, 353, 361, 368, 372, 380, 391, 400, 405, 412, 412, 416, 433, 437, 442, 444, 454, 462, 465, 481, 485, 486, 490, 496, 502, 505, 519, 523, 525, 532, 535, 539, 552, 555, 567, 573, 590, 611, 656, 671, 852, 859, 881, 900, 922, 928, 956, 962, 992, 1020, 1023, 1056, 1134, 1137], "q = (1/2, 1/2, 1/2)": [76, 83, 89, 92, 95, 97, 99, 104, 120, 122, 125, 138, 139, 149, 151, 153, 154, 157, 164, 174, 174, 188, 193, 211, 221, 222, 228, 228, 233, 234, 239, 245, 247, 251, 256, 258, 268, 270, 276, 276, 293, 293, 303, 303, 309, 313, 323, 332, 334, 336, 338, 346, 358, 362, 369, 374, 378, 387, 395, 404, 411, 415, 420, 435, 437, 444, 445, 451, 462, 468, 477, 481, 488, 492, 498, 501, 512, 512, 518, 523, 532, 539, 543, 549, 554, 564, 581, 586, 612, 656, 672, 851, 861, 881, 904, 914, 928, 958, 963, 992, 1020, 1022, 1056, 1134, 1138], "q = (1/2, 0, 0)": [77, 79, 85, 86, 94, 97, 104, 108, 119, 121, 122, 128, 138, 143, 145, 156, 159, 161, 164, 177, 179, 192, 197, 206, 215, 224, 225, 228, 229, 232, 238, 245, 246, 256, 259, 262, 262, 264, 272, 276, 282, 299, 301, 310, 314, 314, 321, 331, 331, 335, 341, 342, 348, 356, 367, 372, 373, 397, 402, 404, 407, 409, 420, 430, 434, 437, 446, 457, 460, 464, 478, 481, 487, 494, 500, 503, 509, 512, 520, 522, 531, 539, 542, 550, 557, 562, 570, 586, 613, 658, 671, 848, 856, 883, 900, 917, 936, 953, 960, 997, 1020, 1020, 1057, 1134, 1137], "q = (1/2, 0, 1/2)": [79, 83, 86, 89, 96, 96, 97, 108, 112, 120, 130, 138, 140, 143, 148, 150, 158, 159, 167, 176, 177, 190, 194, 209, 215, 223, 224, 225, 232, 233, 234, 243, 248, 251, 256, 260, 270, 274, 276, 280, 284, 286, 303, 306, 310, 313, 320, 330, 333, 333, 344, 344, 346, 352, 368, 371, 376, 396, 403, 403, 409, 410, 417, 433, 436, 438, 446, 457, 458, 471, 476, 482, 485, 491, 497, 505, 506, 512, 521, 523, 534, 537, 547, 551, 554, 561, 576, 579, 614, 658, 671, 849, 855, 884, 896, 922, 932, 956, 961, 994, 1019, 1020, 1058, 1135, 1138]}, "dispersion_cm-1": {"(ζ, 0, 0)": {"ζ = 0": [0, 0, 0, 53, 72, 88, 88, 92, 106, 111, 113, 119, 122, 131, 132, 145, 149, "…", 1007, 1044, 1052, 1134, 1142], "ζ = 1/4*": [48, 57, 76, 79, 90, 95, 99, 102, 108, 115, 123, 124, 131, 133, 139, "…", 1013, 1027, 1056, 1133, 1139], "ζ = 1/2": [77, 79, 85, 85, 94, 97, 104, 108, 119, 121, 122, 128, 138, 143, 145, "…", 1020, 1020, 1057, 1134, 1137]}, "(0, ζ, 0)": {"ζ = 0": [0, 0, 0, 53, 72, 88, 89, 92, 95, 108, 113, 119, 122, 132, 132, 145, 149, "…", 1007, 1051, 1052, 1134, 1145], "ζ = 1/4*": [36, 47, 50, 72, 79, 87, 94, 100, 102, 114, 121, 124, 127, 134, 139, "…", 1008, 1023, 1071, 1133, 1151], "ζ = 1/2": [-10, 52, 79, 86, 93, 94, 96, 104, 114, 116, 125, 133, 137, 142, 142, "…", 1004, 1017, 1075, 1134, 1158]}, "(0, 0, ζ)": {"ζ = 0": [0, 0, 0, 53, 72, 88, 89, 92, 95, 108, 113, 119, 122, 130, 132, 149, 153, "…", 1007, 1052, 1062, 1134, 1166], "ζ = 1/4*": [23, 31, 52, 58, 74, 79, 86, 94, 99, 101, 108, 119, 126, 131, 132, "…", 1007, 1052, 1063, 1134, 1167], "ζ = 1/2": [34, 52, 56, 61, 77, 86, 86, 98, 99, 102, 108, 117, 119, 128, 132, "…", 1007, 1052, 1063, 1135, 1169]}}, "density_of_states": {"bin_width_cm-1": 100, "percent_of_modes": [6, 17, 17, 17, 14, 12, 3, 0, 4, 5, 3, 2], "percent_imaginary": "<0.1"}, "mean_frequency_cm-1": null, "zero_point_energy_meV_per_atom": null, "vibrational_entropy_J_per_K_mol_atoms": null, "isochoric_heat_capacity_J_per_K_mol_atoms": null}, "structure": {"cell": {"a": 5.643, "b": 7.293, "c": 11.143, "alpha": 80.27, "beta": 89.89, "gamma": 67.6}, "sites": [["La", "2i", 0.1386, 0.714, 0.2578], ["La", "2i", 0.4241, 0.1439, 0.2521], ["V", "1a", 0, 0, 0], ["V", "1b", 0, 0, 0.5], ["V", "1c", 0, 0.5, 0], ["V", "1d", 0.5, 0, 0], ["V", "1e", 0.5, 0.5, 0], ["Si", "2i", 0.2024, 0.5918, 0.7306], ["Si", "2i", 0.3621, 0.2771, 0.5431], ["O", "2i", 0.0127, 0.4487, 0.1837], ["O", "2i", 0.0777, 0.8202, 0.6593], ["O", "2i", 0.1503, 0.6991, 0.0139], ["O", "2i", 0.1991, 0.1334, 0.5808], ["O", "2i", 0.2363, 0.0431, 0.8705], ["O", "2i", 0.2629, 0.4317, 0.6392], ["O", "2i", 0.2752, 0.9577, 0.1279], ["O", "2i", 0.3169, 0.3805, 0.4032], ["O", "2i", 0.3358, 0.8541, 0.4117], ["O", "2i", 0.361, 0.2879, 0.0197], ["O", "2i", 0.4627, 0.5489, 0.8105]], "relaxed_in": "r²SCAN+U (U = 1 eV on V)", "starting_structure": "a calculated one from the Materials Project"}, "ground_state": {"method": "r²SCAN+U", "program": "our DFT code", "energy_above_hull_meV_per_atom": 0, "magnetic_order": "ferromagnetic", "kind_of_order_is_decided_in_this_method": false}, "notes_on_the_results": {"notes": ["It isn't settled whether any mode is imaginary. The lowest calculated mode is 10i cm⁻¹ at q = (0, 1/2, 0). That mode's stiffness is within the calculation's noise of zero. It has 59% of its kinetic energy on La and 39% on O, and moves the atoms mostly along a. O moves furthest.", "The sums over the modes don't count as values, since they need every mode to be real, which is in doubt. With every imaginary mode taken as a real one of the same size, the sums over the zone give a mean frequency of 411 cm⁻¹, a zero-point energy of 76.5 meV per atom, and at 298 K an entropy of 17.8 and a heat capacity of 18.0 J/(K·mol of atoms). The lowest gap in the spectrum runs from 644 to 656 cm⁻¹.", "The forces are those of its calculated ferromagnetic order at 0 K.", "Its d or f orbitals are ordered, and how its modes split depends on which of their states the search found.", "The remaining notes are on the crystal's structure and ground state.", "The crystal's relaxation began in space group C2/m with 35 atoms in the primitive cell, and didn't keep that symmetry.", "The magnetic order is undecided, since the lowest states are too close to rank with confidence."]}, "run_times": {"this_property": ["Our DFT code, r²SCAN+U single point, 503 runs (spin-polarised): from 1.9 min (35 atoms, 144 k-points) to 14 min (70 atoms, 72 k-points) on 16 vCPUs, summing to 54 h.", "Our DFT code, PBEsol+U single point, 4 runs (35 atoms, spin-polarised): from 16 s (24 k-points) to 58 s (105 k-points) on 16 vCPUs (AMD EPYC), summing to 2.3 min.", "Our DFT code, PBEsol+U search for the lowest filling of the orbitals (35 atoms, 6 k-points, spin-polarised, light settings): 5.2 min on 4 vCPUs (AMD EPYC).", "Our DFT code, PBEsol+U relaxation (35 atoms, 48 k-points, spin-polarised, 9 steps): 2.9 min on 16 vCPUs (AMD EPYC).", "Our DFT code, PBEsol+U single point with band energies, 3 runs (35 atoms, 105 k-points, spin-polarised): from 46 s (bands at 15 k-points) to 1.7 min (bands at 195 k-points) on 16 vCPUs (AMD EPYC), summing to 3.8 min.", "Our DFT code, PBEsol+U DFPT permittivity and Born charges with their ground state (35 atoms, 105 k-points, 192-point k-mesh for the density and further k-points of its own for the field's response, spin-polarised): 44 min on 32 vCPUs (AMD EPYC).", "phonopy, phonon spectrum and thermal properties from given force constants (35 atoms): 60 s on 4 vCPUs (Intel Xeon).", "phonopy, phonon density of states from given force constants (35 atoms): 17 s on 4 vCPUs (Intel Xeon).", "phonopy, phonon dispersion from given force constants (35 atoms): 2 s on 4 vCPUs (Intel Xeon).", "Together these used 889 vCPU-hours."]}}